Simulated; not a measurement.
{"formula": "YNiGa", "space_group": "Pnma", "property": "electric field gradients and quadrupole couplings", "method": {"name": "r²SCAN", "program": "our DFT code", "known_error": "In our tests on 74 crystals, 83 quadrupole couplings of various elements lay typically 10% from the measured ones, and within 25% four times in five, though small ones can be far off."}, "notes": ["The gradients are for atoms at rest. Vzz is the tensor's principal value of largest size. A coupling is the size of eQVzz/h, for the isotope's tabulated quadrupole moment Q (Stone, IAEA, INDC(NDS)-0833, 2021).", "The gradient at Ni is less sure than the known error says. In our repeats of gradients over 0.3 × 10²¹ V/m² that passed our other checks, our DFT code's and VASP's sizes differed by over a quarter at 17 of 48 sites of Ni and 12 of 44 of Ir, against 4% of all others."], "caution": "Some of these results are doubtful; see the notes after them.", "structure": {"cell": {"a": 6.901, "b": 4.292, "c": 7.221}, "sites": [["Y", "4c", 0.0163, 0.25, 0.199], ["Ni", "4c", 0.298, 0.25, 0.9108], ["Ga", "4c", 0.182, 0.25, 0.582]], "relaxed_in": "r²SCAN", "starting_structure": "a calculated one from the Materials Project"}, "values": {"sites": {"Y": {"Vzz_1e21_V_per_m2": 2.97, "asymmetry": 0.72}, "Ni": {"Vzz_1e21_V_per_m2": 3.85, "asymmetry": 0.38, "isotope": "61Ni", "quadrupole_coupling_size_MHz": 15.1, "highest_NQR_line_MHz": 7.72}, "Ga": {"Vzz_1e21_V_per_m2": 5.62, "asymmetry": 0.09, "Vzz_axis": "along a (towards a neighbouring Ni)", "isotope": "69Ga", "quadrupole_coupling_size_MHz": 23.2, "highest_NQR_line_MHz": 11.6}}}, "ground_state": {"method": "r²SCAN", "program": "our DFT code", "energy_above_hull_meV_per_atom": 0, "magnetic_order": "none"}, "notes_on_the_results": {"notes": ["Among the atoms of Ga, Vzz lies along 2 different directions.", "By Löwdin's projections, Ga's p orbital along the axis of Vzz holds 0.84 electrons, and the two across it 0.91 each on average. These counts move charge from anions to cations, so they compare only between sites with like neighbours, and to about 0.03 electron. In our tests an imbalance of under 0.2 electron followed the gradient poorly.", "At Y and Ni, a coarser mesh of k-points may change the gradient by up to a quarter, or by 0.04 × 10²¹ V/m² where it is small.", "The remaining notes are on the crystal's structure and ground state.", "Learned potentials relaxed some other structures of this formula and put them higher, and DFT didn't calculate them, so one may still be lower."]}, "run_times": {"this_property": ["Our DFT code, r²SCAN single point with electric field gradients (12 atoms, 924 k-points): 17 s on 16 vCPUs (AMD EPYC).", "Our DFT code, r²SCAN single point with electric field gradients (12 atoms, 400 k-points): 35 s on 4 vCPUs (AMD EPYC).", "Our DFT code, r²SCAN single point (12 atoms, 400 k-points): 52 s on 4 vCPUs (AMD EPYC).", "Together these used 10 vCPU-minutes."]}}